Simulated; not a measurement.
{"formula": "K3Ac3US8", "space_group": "R-3m", "property": "orbital make-up of the electronic states", "method": {"name": "r²SCAN+rVV10, with Löwdin's projections of the states", "program": "our DFT code", "known_error": "In our tests on 61 crystals, our DFT code and VASP agreed within 0.05 eV on a centre and 1 point on a share nine times in ten, but another choice of orbitals often changes a share by 10 to 60% of itself, and typically moves a centre by 0.1 eV, or by 0.3 for an early metal's d and 0.7 for a metal's p."}, "notes": ["Our DFT code projects the states on free atoms' orbitals, made orthogonal by Löwdin's method, and our own script averages over energy, so counts and shares are approximate.", "A shell's centre is the mean energy of the middle 80% of its filled states, over all its element's atoms, and its marks are the means around their 10% and 90% points. Its count includes its share of the bonds, so a formally empty shell has one too.", "Energies are from the valence-band top, and states are counted down to −12 eV, or −17 for K 3p, Ac 6d, U 6d and S 3p. A shell may have gaps between its marks, so its centre is a mean and needn't be a level. Weight in a distant band can pull a mark far out, and the centre too.", "In reality the 5f states of U are much changed by spin–orbit coupling and by correlation, which are left out, so their figures are only a rough guide.", "The shares of the highest filled and the lowest empty state are means over any states that are degenerate with them. Those within 0.3 eV can differ, since a flatter band nearby can outweigh that state.", "The rest of the states lies in shells that aren't named, such as most elements' outer s, or in no orbital, as between the atoms. Most metals' empty p shells aren't projected on, so their neighbours' counts and shares take in part of that weight.", "The d shells of Ac and U are wide enough to take in part of the neighbours' states, so their weight in the filled states can be too high.", "The f shell of Ac is empty in the free atom, so its count is mixed in from other states, and its weight in the filled states depends much on the projection.", "The remaining notes are on the crystal's structure and ground state.", "A partly filled 5f shell has several states in r²SCAN, and a calculation can end in one that is up to 0.1 eV per atom above the lowest, with another gap and another ranking of the magnetic orders.", "The ground state's moments on uranium are the spins alone, without the orbital moments that spin–orbit coupling brings. The real moments on uranium, and their order, may be quite different, or they may vanish.", "r²SCAN puts the filled 5f levels of uranium too high and the empty ones too low, so the real gap may be much wider than r²SCAN's.", "r²SCAN+rVV10 can choose the wrong magnetic order, or give one to a crystal that really has none."], "structure": {"cell": {"a": 8.691, "c": 21.882}, "sites": [["K", "9d", 0.5, 0, 0.5], ["Ac", "9e", 0.5, 0, 0], ["U", "3a", 0, 0, 0], ["S", "6c", 0, 0, 0.2602], ["S", "18h", 0.1538, 0.8462, 0.0675]], "relaxed_in": "r²SCAN+rVV10", "starting_structure": "a calculated one from the Alexandria database"}, "values": {"filled_shells": {"K 3p": {"electrons_per_atom": 6.0, "centre_eV": -13.81, "lower_mark_eV": -13.9, "upper_mark_eV": -13.7}, "Ac 6d": {"electrons_per_atom": 1.7, "centre_eV": null, "lower_mark_eV": null, "upper_mark_eV": -2.1}, "Ac 5f": {"electrons_per_atom": 0.4, "centre_eV": -2.94, "lower_mark_eV": -10.3, "upper_mark_eV": -1.7}, "U 6d": {"electrons_per_atom": 2.3, "centre_eV": null, "lower_mark_eV": null, "upper_mark_eV": -2.4}, "U 5f": {"electrons_per_atom": 2.9, "centre_eV": -0.71, "lower_mark_eV": -2.3, "upper_mark_eV": 0.0}, "S 3p": {"electrons_per_atom": 4.7, "centre_eV": -2.45, "lower_mark_eV": -3.4, "upper_mark_eV": -1.7}}, "shares_within_0.3_eV_of_the_valence_band_top_percent": {"U 5f": 88, "S 3p": 8, "Ac 6d": 2, "Ac 5f": 1, "the rest": 1}, "shares_within_0.3_eV_of_the_conduction_band_bottom_percent": {"U 5f": 80, "S 3p": 11, "Ac 6d": 5, "Ac 5f": 2, "the rest": 3}, "shares_of_the_highest_filled_state_percent": {"U 5f": 87, "S 3p": 11, "Ac 5f": 1, "Ac 6d": 1, "the rest": 1}, "shares_of_the_lowest_empty_state_percent": {"U 5f": 80, "Ac 6d": 8, "S 3p": 7, "Ac 5f": 1, "the rest": 3}}, "ground_state": {"method": "r²SCAN+rVV10", "program": "our DFT code", "energy_above_hull_meV_per_atom": 54, "magnetic_order": "antiferromagnetic", "kind_of_order_is_decided_in_this_method": false}, "notes_on_the_results": {"notes": ["Part of Ac 6d lies far down, among the s bands, which pull its lower mark down to −12.3 eV, and can pull its centre too, which comes out at −4.28 eV, so neither is given as a value.", "Part of U 6d lies far down, among the s bands, which pull its lower mark down to −12.4 eV, and can pull its centre too, which comes out at −4.52 eV, so neither is given as a value.", "The highest energy at which K 3p holds most of the states is −13.69 eV, and the next band begins 0.95 eV above that."]}, "run_times": {"this_property": ["Our DFT code, r²SCAN+rVV10 single point with density of states, with its SCF unconverged (30 atoms, 48 k-points, 256-point k-mesh for the density of states, spin-polarised): 21 min on 16 vCPUs (Intel Xeon).", "Our DFT code, r²SCAN+rVV10 single point with density of states (30 atoms, 48 k-points, 256-point k-mesh for the density of states, spin-polarised): 54 min on 32 vCPUs (Intel Xeon).", "Together these used 34 vCPU-hours."]}}